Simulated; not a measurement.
{"formula": "Sr(NH3)2Br2", "space_group": "C2/m", "property": "relaxed structure and formation energy", "method": {"name": "r²SCAN+rVV10", "program": "dft", "known_error": "On molecular and organic crystals with hydrogen in our tests, none with a Hubbard U, it put 14 formation energies 0.1 eV per atom below their measured enthalpies, and made volumes 5% too small, on average. Its competing phases and elements may have used any of our builds. Put on one zero, their energies agreed within 0.13 meV per atom in nine of ten, but about one magnetic run in fifty ended in another state."}, "notes": ["The hull is built from a list of measured and predicted phases of these elements, in the same method. Most of those were relaxed by a learned potential and then loosely by DFT, which in a few left the potential's cell as it was.", "The formation energy leaves out zero-point energy, which matters with so much hydrogen, and in our tests those of compounds rich in N–H bonds lay 0.06 to 0.19 eV per atom below their measured enthalpies.", "A label such as H1 counts that element's sites, in the structure's order.", "Our list of phases has no other structure of this formula, so none was compared.", "The gap in r²SCAN+rVV10 is typically 20 to 30% too narrow, by our tests."], "values": {"formation_energy_eV_per_atom": -0.952, "energy_above_hull_meV_per_atom": 0, "cohesive_energy_eV_per_atom": 3.54, "band_gap_eV": 4.89, "gap_is_direct": true, "least_direct_gap_eV": 4.89, "density_g_per_cm3": 2.53, "volume_Å3_per_atom": 16.81, "magnetic_order": "none", "dimensions_of_bonding": 1, "is_polar": false, "nearest_neighbours_Å": {"N–H": 1.02, "H–Br": 2.59, "Sr–N": 2.64}, "neighbours": {"Sr": "2 N at 2.64 Å (180° apart) and 4 Br at 3.05 Å [SrN₂Br₄ octahedron, angles 84 to 96°]", "N": "3 H at 1.02 Å and 1 Sr at 2.64 Å", "H1": "1 N at 1.02 Å, facing 1 Br at 2.59 Å (N–H···Br 177°)", "H2": "1 N at 1.02 Å, facing 1 Br at 2.68 Å (N–H···Br 160°)", "Br": "1 H at 2.59 Å (bonded to another atom) and 2 Sr at 3.05 Å (Sr–Br–Sr 96°)"}, "lowest_mixture_of_other_formulas": [{"formula": "NH3", "space_group": "P2_13", "share_of_atoms": 0.727, "formation_energy_eV_per_atom": -0.365, "structure_is_from": "the Materials Project"}, {"formula": "SrBr2", "space_group": "P4/n", "share_of_atoms": 0.273, "formation_energy_eV_per_atom": -2.424, "structure_is_from": "the Materials Project"}], "energy_above_that_mixture_meV_per_atom": -25}, "structure": {"cell": {"a": 13.46, "b": 4.52, "c": 6.128, "beta": 97.19}, "sites": [["Sr", "2a", 0, 0, 0], ["N", "4i", 0.137, 0, 0.3478], ["H", "4i", 0.2064, 0, 0.2975], ["H", "8j", 0.1342, 0.1786, 0.4483], ["Br", "4i", 0.387, 0, 0.1932]], "relaxed_in": "r²SCAN+rVV10", "before_relaxation": {"source": "a calculated one from the Alexandria database", "space_group": "C2/m", "cell": {"a": 12.76, "b": 4.664, "c": 6.424, "beta": 97.97}, "sites": [["Sr", "2a", 0, 0, 0], ["N", "4i", 0.1308, 0, 0.3599], ["H", "4i", 0.2077, 0, 0.3284], ["H", "8j", 0.123, 0.1747, 0.4538], ["Br", "4i", 0.387, 0, 0.1929]]}}, "notes_on_the_results": {"notes": ["DFT reaches this structure both by itself and after a learned potential has taken the relaxation's first steps. No distortion of lower symmetry was looked for, except any that an order of spins or orbitals brings, so the crystal may be unstable against one.", "Through its 2 N and 4 Br, Sr shares edges with 2 Sr.", "The strongest bonds, judged by their lengths, form chains, and the shortest contact between those is H–Br at 2.59 Å. Between atoms other than H it is N–Br at 3.61 Å.", "The formation energy is relative to fcc Sr (ferromagnetic in r²SCAN+rVV10, unlike the real metal; the moments lower that metal by about 8 meV per Sr atom), N₂ molecules, H₂ molecules and solid Br₂.", "No moments survive from a start with parallel spins.", "The band gap is direct, at Γ."]}, "run_times": {"relaxation_and_ground_state": ["The learned potential PET-MAD, first guess at the structure, which DFT may not use (11 atoms): 18 s on 4 vCPUs (Intel Xeon).", "r²SCAN+rVV10 single point, 2 runs (11 atoms, 50 k-points, spin-polarised): 5 s each on 4 vCPUs (AMD EPYC).", "r²SCAN+rVV10 relaxation, 2 runs (11 atoms): 9 s (216 k-points, 2 steps) and 11 s (50 k-points, 12 steps) on 16 vCPUs (AMD EPYC).", "r²SCAN+rVV10 relaxation (11 atoms, 36 k-points, 6 steps): 6 s on 4 vCPUs (AMD EPYC).", "r²SCAN+rVV10 single point with band energies (11 atoms, 50 k-points, bands at 108 k-points): 7 s on 16 vCPUs (AMD EPYC).", "r²SCAN+rVV10 single point with band energies (11 atoms, 50 k-points, bands at 11 k-points): 3 s on 4 vCPUs (AMD EPYC).", "Together these used 9.7 vCPU-minutes."]}}